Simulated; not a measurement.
{"material": "amorphous Sr₀.₉Hf₀.₁O₁.₁ on Ge", "family": "amorphous insulators on silicon, germanium and other cubic channels", "design": {"channel": "Ge", "host": "Sr", "guest": "Hf", "share": 0.1, "nitrogen": 0}, "what": "one cell of amorphous Sr₀.₉Hf₀.₁O₁.₁", "formula": "Hf5Sr43O53", "method": "Quenched from the melt with the learned potential PET-MAD, which also gave the vibrations, and relaxed with its cell in r²SCAN (our DFT code). The gap with vibrations is from one snapshot, so its difference from the gap at rest is noisy. A gap is at Γ. It passes over one filled level for every 20 anions, and up to as many empty ones that are spread over fewer than ten atoms. Our DFT code is version 0.2.0, and VASP is version 6.6.1, in our patched build r10. PET-MAD gives forces in two ways, as the gradient of its energy and by a quicker direct prediction, which needn't agree with it. This cell was quenched with the gradient, and the glasses in the method's own check against measurements with the direct forces. The optical permittivity is from r²SCAN in VASP.", "check_against_measurements": {"summary": "This method failed its check, against internal photoemission from one group on 12 channels and photoemission from seven groups on silicon. Between channels, a change in the insulator's conduction edge over the channel's valence edge was 0.68 eV off (root mean square), where 0.5 was allowed and predicting no change gives 0.70. A change of insulator was 0.69 eV off for electrons, against 0.64, and 0.87 for holes, against 0.92. Without silica, both were about twice as far off as predicting no change. Against internal photoemission, the conduction edges of insulators other than silica lay 0.5 eV too low on silicon, on average, and 0.5 eV too high on germanium. Barriers for holes were 0.7 eV too high on average, and Al₂O₃'s and HfO₂'s on silicon 0.9 to 2.3 eV too high. Nine of the alloy channels weren't compared, SiGe among them. The channel's gap, which the barrier for electrons subtracts, is unchecked, as are the density, the permittivity and the bonds.", "properties": {}}, "caveats": ["By our own rule, a cell is partly crystallised if its cations' strongest Bragg peak is over half a perfect crystal's. Glassy ones have 0.15 to 0.4 of it, and some lie between.", "The hybrid's gaps of these glasses can miss those of real films by about 2 eV either way. Silica's is 9.9 eV against a measured 8.9 (Afanas'ev and Stesmans, 2000)."], "quench_ps": 13.8, "partly_crystallised": false, "density_g_cm3": 4.704, "optical_permittivity_zz": 3.322, "gap_ev": {"r2scan": 2.441, "hse06": 3.349, "dielectric_dependent_pbe0": 4.486, "dielectric_dependent_pbe0_with_vibrations": 4.389}, "cations": {"Hf": {"anions_around": 5.0, "median_bond_angstrom": 2.055}, "Sr": {"anions_around": 5.302, "median_bond_angstrom": 2.515}}, "largest_force_left_ev_angstrom": 0.067, "structure_from_learned_potential": {"lattice_angstrom": [[12.454, 0.0, 0.0], [0.0, 12.454, 0.0], [0.0, 0.0, 12.454]], "sites_fractional": [["O", 0.0952, 0.3568, 0.2377], ["O", 0.9353, 0.3686, 0.6942], ["O", 0.1174, 0.4387, 0.9107], ["O", 0.5354, 0.7722, 0.0977], ["Sr", 0.3634, 0.2338, 0.6954], ["O", 0.2205, 0.2202, 0.0523], ["O", 0.4901, 0.6943, 0.568], ["O", 0.4399, 0.2371, 0.8886], ["O", 0.6782, 0.7381, 0.8683], ["Hf", 0.5509, 0.6586, 0.4196], ["Sr", 0.4979, 0.4553, 0.2124], ["O", 0.89, 0.5671, 0.2779], ["O", 0.8259, 0.8355, 0.567], ["Sr", 0.5381, 0.1549, 0.0758], ["Sr", 0.1714, 0.7933, 0.3593], ["O", 0.3431, 0.6371, 0.9787], ["Sr", 0.6647, 0.7435, 0.6587], ["O", 0.5908, 0.8027, 0.3697], ["Sr", 0.6894, 0.7341, 0.2038], ["Sr", 0.917, 0.4535, 0.868], ["Sr", 0.5801, 0.3612, 0.843], ["Sr", 0.8457, 0.7058, 0.4273], ["Sr", 0.951, 0.7153, 0.1663], ["Sr", 0.308, 0.634, 0.1791], ["O", 0.0959, 0.2311, 0.5243], ["Sr", 0.4199, 0.5041, 0.5918], ["Sr", 0.0579, 0.5253, 0.3579], ["Sr", 0.8137, 0.9599, 0.723], ["O", 0.3145, 0.4374, 0.7364], ["O", 0.5657, 0.2823, 0.2407], ["Sr", 0.1249, 0.3641, 0.6731], ["O", 0.9327, 0.3333, 0.0454], ["O", 0.9511, 0.1006, 0.8311], ["Sr", 0.6409, 0.8959, 0.9825], ["Hf", 0.2315, 0.2948, 0.1907], ["O", 0.846, 0.8303, 0.289], ["Hf", 0.6012, 0.2935, 0.5639], ["Sr", 0.8386, 0.9823, 0.1808], ["Sr", 0.2002, 0.0737, 0.4433], ["Sr", 0.7458, 0.381, 0.0875], ["O", 0.6244, 0.5789, 0.2879], ["Sr", 0.773, 0.4929, 0.6445], ["O", 0.4128, 0.599, 0.3571], ["O", 0.0355, 0.685, 0.4619], ["Sr", 0.899, 0.235, 0.4699], ["Sr", 0.5441, 0.0516, 0.7844], ["Sr", 0.5345, 0.6305, 0.9664], ["Sr", 0.9472, 0.9523, 0.4524], ["O", 0.4452, 0.3079, 0.5224], ["O", 0.8024, 0.3059, 0.2867], ["O", 0.1849, 0.7245, 0.7184], ["O", 0.9049, 0.6094, 0.9997], ["O", 0.8528, 0.6173, 0.7677], ["O", 0.7595, 0.3289, 0.8863], ["O", 0.5842, 0.0544, 0.2543], ["O", 0.8228, 0.0879, 0.3421], ["O", 0.3587, 0.0194, 0.7202], ["O", 0.6048, 0.2107, 0.695], ["O", 0.9882, 0.0721, 0.0901], ["O", 0.1004, 0.9448, 0.5845], ["Sr", 0.4598, 0.9024, 0.2633], ["Hf", 0.8376, 0.7177, 0.8963], ["Sr", 0.0075, 0.7427, 0.6486], ["O", 0.2858, 0.8391, 0.1938], ["Sr", 0.7513, 0.4667, 0.3656], ["O", 0.1236, 0.6341, 0.219], ["Sr", 0.0469, 0.4859, 0.088], ["Sr", 0.8229, 0.1594, 0.9632], ["Sr", 0.4476, 0.1665, 0.3738], ["O", 0.5729, 0.4556, 0.0255], ["Sr", 0.1753, 0.0117, 0.159], ["Sr", 0.4283, 0.8891, 0.5801], ["O", 0.691, 0.6067, 0.5022], ["O", 0.4657, 0.9979, 0.9858], ["O", 0.3173, 0.4199, 0.1493], ["O", 0.5867, 0.4334, 0.659], ["O", 0.629, 0.1751, 0.4471], ["O", 0.8288, 0.8288, 0.0364], ["O", 0.8695, 0.0907, 0.5886], ["Sr", 0.9983, 0.9466, 0.9445], ["Sr", 0.0551, 0.1106, 0.6701], ["O", 0.3796, 0.9867, 0.4259], ["O", 0.191, 0.9426, 0.9501], ["Sr", 0.3121, 0.3795, 0.9393], ["O", 0.7107, 0.0372, 0.8745], ["Sr", 0.9535, 0.2264, 0.2024], ["O", 0.9259, 0.8246, 0.8175], ["Sr", 0.204, 0.9036, 0.7458], ["Sr", 0.685, 0.9771, 0.4671], ["Sr", 0.0677, 0.2343, 0.933], ["Hf", 0.6917, 0.1823, 0.2884], ["O", 0.2747, 0.1735, 0.2808], ["O", 0.1898, 0.2143, 0.7823], ["O", 0.6073, 0.9279, 0.6416], ["O", 0.0952, 0.9646, 0.3243], ["Sr", 0.8087, 0.2247, 0.722], ["Sr", 0.3069, 0.0942, 0.9079], ["O", 0.7515, 0.3458, 0.5285], ["Sr", 0.3501, 0.8369, 0.0117], ["Sr", 0.2271, 0.5911, 0.8335], ["O", 0.7327, 0.1632, 0.1268]]}, "structure_after_r2scan": {"lattice_angstrom": [[12.732, -0.174, -0.074], [-0.174, 12.348, -0.476], [-0.074, -0.476, 12.388]], "sites_fractional": [["O", 0.1216, 0.3825, 0.2283], ["O", 0.9533, 0.3027, 0.7214], ["O", 0.1193, 0.4444, 0.9014], ["O", 0.5371, 0.7957, 0.0925], ["Sr", 0.3681, 0.224, 0.6935], ["O", 0.2208, 0.2285, 0.0433], ["O", 0.4768, 0.6933, 0.5581], ["O", 0.4413, 0.2438, 0.889], ["O", 0.6929, 0.7411, 0.8604], ["Hf", 0.547, 0.6599, 0.4116], ["Sr", 0.5197, 0.4661, 0.1901], ["O", 0.8904, 0.5345, 0.2665], ["O", 0.8183, 0.8078, 0.5806], ["Sr", 0.5425, 0.1655, 0.07], ["Sr", 0.165, 0.8064, 0.3482], ["O", 0.3465, 0.6437, 0.9715], ["Sr", 0.6474, 0.7487, 0.6553], ["O", 0.5801, 0.8112, 0.3773], ["Sr", 0.6799, 0.7548, 0.2066], ["Sr", 0.922, 0.4391, 0.8608], ["Sr", 0.586, 0.3656, 0.8562], ["Sr", 0.8248, 0.6816, 0.4197], ["Sr", 0.9432, 0.706, 0.1747], ["Sr", 0.3086, 0.637, 0.1691], ["O", 0.0809, 0.2265, 0.5172], ["Sr", 0.4242, 0.5004, 0.5992], ["Sr", 0.0573, 0.5349, 0.3548], ["Sr", 0.8155, 0.9445, 0.7418], ["O", 0.3097, 0.4378, 0.7322], ["O", 0.6249, 0.3076, 0.2204], ["Sr", 0.1298, 0.3543, 0.6787], ["O", 0.9405, 0.3382, 0.0473], ["O", 0.9471, 0.0821, 0.8425], ["Sr", 0.6575, 0.9241, 0.0014], ["Hf", 0.2468, 0.3062, 0.1827], ["O", 0.8417, 0.8141, 0.2972], ["Hf", 0.6002, 0.2932, 0.5697], ["Sr", 0.8846, 0.977, 0.2057], ["Sr", 0.1817, 0.0779, 0.4392], ["Sr", 0.7748, 0.4451, 0.0815], ["O", 0.6454, 0.5925, 0.2868], ["Sr", 0.7481, 0.5113, 0.6504], ["O", 0.4245, 0.5986, 0.3256], ["O", 0.0164, 0.7013, 0.4519], ["Sr", 0.8836, 0.2198, 0.4854], ["Sr", 0.5405, 0.0501, 0.7899], ["Sr", 0.5367, 0.6519, 0.9525], ["Sr", 0.9404, 0.9176, 0.4649], ["O", 0.4476, 0.3089, 0.5286], ["O", 0.8219, 0.2712, 0.3078], ["O", 0.1716, 0.7244, 0.7132], ["O", 0.888, 0.5964, 0.0062], ["O", 0.8757, 0.6006, 0.7721], ["O", 0.7602, 0.3291, 0.9015], ["O", 0.5452, 0.0836, 0.2414], ["O", 0.7946, 0.0607, 0.3534], ["O", 0.358, 0.0157, 0.7172], ["O", 0.5981, 0.2062, 0.6918], ["O", 0.0007, 0.0911, 0.0957], ["O", 0.1013, 0.9567, 0.5715], ["Sr", 0.4562, 0.9095, 0.2638], ["Hf", 0.8421, 0.7118, 0.9009], ["Sr", 0.9924, 0.7214, 0.6543], ["O", 0.2865, 0.8459, 0.1901], ["Sr", 0.7362, 0.4336, 0.3552], ["O", 0.1228, 0.6434, 0.2179], ["Sr", 0.0565, 0.4921, 0.081], ["Sr", 0.829, 0.1638, 0.9902], ["Sr", 0.4362, 0.1684, 0.3757], ["O", 0.5969, 0.4949, 0.0186], ["Sr", 0.1789, 0.0207, 0.1569], ["Sr", 0.4231, 0.8918, 0.5684], ["O", 0.6678, 0.5952, 0.504], ["O", 0.472, 0.0037, 0.9729], ["O", 0.3413, 0.4198, 0.134], ["O", 0.5816, 0.4361, 0.6778], ["O", 0.6235, 0.1803, 0.4413], ["O", 0.8471, 0.8269, 0.0407], ["O", 0.8508, 0.0662, 0.5959], ["Sr", 0.0059, 0.9444, 0.9535], ["Sr", 0.0338, 0.1168, 0.6732], ["O", 0.3623, 0.9953, 0.4244], ["O", 0.1963, 0.9489, 0.9521], ["Sr", 0.3068, 0.3821, 0.9274], ["O", 0.7105, 0.0529, 0.8729], ["Sr", 0.9758, 0.2547, 0.2099], ["O", 0.93, 0.8152, 0.824], ["Sr", 0.1951, 0.9099, 0.7329], ["Sr", 0.6873, 0.9872, 0.4909], ["Sr", 0.0664, 0.2304, 0.9275], ["Hf", 0.6941, 0.1612, 0.2807], ["O", 0.2715, 0.1833, 0.2716], ["O", 0.1955, 0.2085, 0.7796], ["O", 0.597, 0.9252, 0.6463], ["O", 0.0692, 0.9606, 0.3061], ["Sr", 0.7907, 0.2014, 0.7441], ["Sr", 0.3098, 0.0972, 0.9055], ["O", 0.749, 0.351, 0.5432], ["Sr", 0.3543, 0.847, 0.0071], ["Sr", 0.2238, 0.5979, 0.8271], ["O", 0.7307, 0.0892, 0.1307]]}, "run_times": ["r²SCAN and HSE06 on the channel's crystal in our DFT code (8 atoms): 44 s on 16 vCPUs (Intel Xeon).", "melt and quench of the insulator on the channel with PET-MAD, 10 runs (228 atoms): 1,097 to 1,557 s each on 16 vCPUs (AMD EPYC).", "r²SCAN relaxation of the stack in our DFT code, 10 runs (228 atoms): 439 to 788 s each on 16 vCPUs (AMD EPYC, Intel Xeon).", "melt, quench and vibrations of the glass with PET-MAD, on its energy's gradient, 6 runs (101 atoms): 2,494 to 2,676 s each on 4 vCPUs (AMD EPYC).", "r²SCAN relaxation of the glass in our DFT code, 6 runs (101 atoms): 129 to 634 s each on 16 vCPUs (AMD EPYC, Intel Xeon).", "levels of the glass in our DFT code, once with HSE06 and twice with dielectric-dependent PBE0, 6 runs (101 atoms): 382 to 730 s each on 16 vCPUs (AMD EPYC, Intel Xeon)."]}